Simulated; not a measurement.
{"film": "Ni", "face": "Ni(111)", "precursor": "Ni(iPr-dad)2", "co_reactants": ["CH3CH(CH3)OH"], "abbreviations": {"iPr-dad": "1,4-diisopropyl-1,4-diazabutadiene, C8H16N2"}, "about": "A calculated cycle of thermal atomic layer deposition (ALD), in growth on one face of the film itself, so it says nothing of nucleation on another material. Its values are calculated, and use a measurement only where they say so. The precursor and the process may never have been tried, and volatility wasn't calculated. * marks an adsorbed species, (g) a gas and (s) a solid. Formulas show which atoms are joined, and no multiple bonds.", "caveat": "In rev-vdW-DF2's tests of this slab with Cl, CO and an adatom, a finer k-mesh than the energies' moved an energy of adsorption by up to 0.01 eV (0.8%), a wider cell (where the site was the same) by 0.007 eV (0.4%), and more held layers by 0.01 eV (0.6%), where the percentages are of those energies' mean size. r²SCAN+rVV10 makes the clean slab a stronger magnet than rev-vdW-DF2 does (0.81 μB an atom against 0.65), and can stand apart on it: counted from CH₄ and H₂, it puts a C atom 0.48 eV higher, against at most 0.13 on the pure metals without spin.", "series": ["Thermal ALD on Ni(111) with CH3CH(CH3)OH, in which the metal's precursor changes", "Thermal ALD on Ni(111) from Ni(iPr-dad)2, in which the co-reactant changes", "Thermal ALD from Ni(iPr-dad)2 and CH3CH(CH3)OH, in which the film or its face changes"], "conditions": "Ni(iPr-dad)2 at 10 Pa for 2 s, then CH3CH(CH3)OH at 100 Pa for 10 s, each followed by 5 s in vacuum.", "method": {"slab": "The slab was cut from the crystal at rev-vdW-DF2's lattice (a = 3.497 Å), and is 6.1 Å thick, with its lowest 50% of atoms held. It's a magnet in rev-vdW-DF2, with up to 0.7 μB on an atom, and the learned potentials that proposed its structures take no spin.", "dft": "Plane-wave PAW DFT in our DFT code. Each adsorbed fragment and each step was calculated alone on a slab about 11 to 14 Å wide. Learned potentials proposed poses and paths, and rev-vdW-DF2 gave the structures and the adsorbates' harmonic vibrations. r²SCAN+rVV10, optB88-vdW and RPBE are single points on those. optB88-vdW is close kin to rev-vdW-DF2, so their agreement shows little. RPBE has no dispersion, and can leave a molecule unbound on those structures, which acts as a false barrier to its landing, so its kinetics means little for bulky precursors.", "network": "The steps were listed by rule: the loss of each ligand, the scissions of small fragments, chosen transfers of H and of ligands, and the ways to volatile products. A step outside that list may be faster. A metal complex or silane that any of our cycles doses is taken only in the pose in which it lands, even where a step makes it on the face. Some have a form that is lower by 0.2 to about 2 eV, so such a step can be far too slow. A larger ligand breaks down only by the one or two routes that a rough search with the learned potential PET-MAD found easiest, and takes H in one order. That choice matters: for one Ru precursor, adding other cycles' carbon fragments cut the growth 7 to 600 times, and the precursor's own deposition thousands of times.", "rates": "Harmonic transition-state theory, on the adsorbates' own modes less a saddle's lowest, with those under 50 cm⁻¹ raised to that, and ideal gases with their full entropy. There's no tunnelling, and equivalent paths count once. Diffusion and a molecule's landing in its adsorbed state are assumed to have no barrier. An atom joins or leaves a solid, with no barrier, as a bare adatom. On a flat face a lone one usually lies well above the solid, so the last ligand may leave more easily at a real step or island. A metal atom can also do so with one of the face's O, as at a kink, and in a further run with one halogen. Either can give etching, which may or may not be real. Where DFT's layers of a compound film's own elements, or of Al or Zn, gather into islands, atoms also pass straight between those and the solids, which can speed etching as well as growth, though a step's values are a lone adatom's. Other atoms first have to leave theirs.", "simulation": "Our own mean-field rate equations, with 15 sites a nm² and nothing fitted to measurements, ran from the clean face for up to 100 cycles. Residues can go on building up for thousands, so even a growth that isn't marked as still changing may later fall, or stop. By-products never return, one with a metal, Si or B but no C or H leaves no faster than its vapour pressure in that functional allows (where it isn't also a reactant, and the calculated solids and 100 Pa of O2 can make it up; RPBE's is often many powers of ten above the others', and can give false etching), and the face keeps its structure. In a cycle, residues stay on top and block the face, and a solid that their chemical potentials favour is only noted. The precursor was also run by itself, on the steps that all its cycles on this face share, and once more with its metal's carbides, nitrides, oxides and phosphides free to grow and one atomic layer of the film within reach. Any carbon of its own can also become graphite, with no barrier, in a third such run, and in no other. In those three its own O, and its N except on a nitride, are crowded as its other fragments are. No other solid has a surface of its own, so the model can miss the growth of an oxide that ends a real window. The cycles ended sooner only where they repeated exactly, or were very slow to integrate. Any others are marked as still changing if their deposit varied by over 5% plus 0.005 atoms a nm² in the last 30, unless they swing. A swing's mean can depend on the time steps. Bare foreign adatoms that are under 1e-20 a site name no solid, unless the face also holds islands of them, or bare carbon chains.", "crowding": "A fragment's binding weakens as in DFT's layers of it, or of one with the same two or more atoms other than H, and steeply beyond the densest, which a small cell can make too sharp for a large ligand. Any other, and NH3, is raised by the layer's spreading pressure times its van der Waals footprint, and if it's volatile by at most its binding. Any attraction in DFT's layers is left out, unless single atoms gather into islands. A gas with a calculated vapour pressure counts as volatile above 1e-4 Pa, a sharp switch that can itself start or stop the growth. Only this cycle's own layers lend their curves, so another cycle on this face may crowd the same fragment differently. A molecule that may lie on top of the layer takes almost no room, so one that evaporates slowly can pile up past a layer. A metal complex's saddle is raised as its reactants are, and any other by the mean of its two sides. There are no hydrogen bonds between unlike species, so NH3 and H2O are hindered too much. In 5678 of our rev-vdW-DF2 calculations of a fragment or a saddle in a layer of another, made after this rule was chosen, the mean rise was 0.52 eV, and 0.80 eV by this rule, whose mean error was 0.50 eV (77% of the rises' mean size). 40% of those layers were of O, CO, Cl or F, and 75% on pure metals. A full layer can jam, since a step's products need their whole size in it, which can give a false lack of growth. Growth can be very sensitive to those sizes: making one residue 7% smaller cut one cycle's a hundredfold, and giving fragments that differ only in H their own sizes, in place of one, moved some onsets by over 200 K, in several functionals alike. The model also assumes that H crowds only H, that bare metal atoms crowd only each other, that a co-reactant's own O, N, halogen, Si, B, Al or Zn species crowd only each other (but for O beside a halide or oxide precursor), and that all the rest crowd each other. In DFT's layers those groups do crowd each other. The assumption stands in for a real layer's defects and for reactions on top of it, so the groups' amounts can add up to more than a real face holds. One further run has a single group. Where a layer was calculated in two cells, and its lone fragment binds more strongly in the wider one than in the narrower, that gain is left out, as is any smaller repulsion."}, "checks_against_measurements": ["This model missed our pass mark against published processes (70% of each outcome right, and temperatures within 50 K, better than guessing their median and 75% in order). So did an earlier version, whose cases guided its changes. It ran at its own doses, on flat faces, and is fitted to no case, but wasn't built blind to any. Growth counted, self-limited or not, at any temperature that the paper tried, unless one foreign solid stayed favoured. The figures are rev-vdW-DF2's. Its new cases are too few for a pass. Of 6 processes that grew the metal, it grew it in 3, but all of those are just old cases with one more dose. In 6 that grew an oxide or a nitride, it grew no metal, but nothing else either. For 7 precursors, its temperatures of decomposition were a mean 219 K from the published ones (42% of the absolute temperature; +162 K with its sign), or 120 K (23%; +40 K) if their carbon can become graphite, against 85 K for guessing their median. Many of the published ones are only upper bounds, and one is disputed. On the old cases, which are no test of the changes, it grew the metal in 19 of the 24 that did (RPBE in 4, and rev-vdW-DF2 in 2 if every adsorbate crowds every other), and wrongly in 3 of the 11 that didn't. It was off by 78 K (16%; +58 K) in 18 lowest reported temperatures of growth, against 47 K for guessing, and by 267 K (50%; +255 K) in 8 of decomposition, or 126 K (24%; +37 K) with graphite, against 86 K. Temperatures outside 50 to 650 °C count as those ends, and without graphite 9 of the 15 precursors didn't decompose below 650 °C. Most of the processes that grew the metal burn the ligands of Ru, Rh or Ir, and none confirms the model's growth from a chloride, or of a silicide or an aluminide.", "The model also missed our pass mark on published processes for Co, Cu, Ni, Pt, W and four nitrides, with no silicide or aluminide among them. They were listed beforehand, but the model was then changed after runs on closely related cycles, and a few weren't calculated. In rev-vdW-DF2 it grew the metal in 13 of 15 that did (7 if every adsorbate crowds every other, and 4 in RPBE), though two of those were only a Cu precursor's own decomposition. The count stayed at 13 until more of nitrogen's steps were added, which made it 14, but that came after these results had been seen, so the gain is no test. It grew the metal in just 2 of 12 more that had been set aside as poorer tests. It grew a conducting nitride in 2 of 10 that did, and only from 450 °C. Of 28 that gave an oxide, another nitride or nothing, it wrongly grew the conductor in 11 (4 with that crowding), and nothing in 14. With O₂ or O₃ as the only co-reactant, all 12 processes of Co, Cu, Ni and W really gave oxides, but it gave the metal in 7. It was off by a mean 122 K (23% of the absolute temperature; +89 K with its sign) in 11 lowest reported temperatures of growth, most of all on the nitrides, against 79 K for guessing their median. In 11 temperatures of decomposition, many only bounds and none on Cu or Ni, it was off by 264 K (51%; +264 K), or 135 K (26%; +84 K) with graphite, against 66 K. Those figures count as 650 °C the 2 that didn't grow below that, and the 7 that didn't decompose (1 with graphite).", "Against the tabulated enthalpies of 26 whole reactions of 12 precursors (halides, carbonyls and RuO₄), for each molecule of precursor, the mean absolute error was 1.57 eV (47% of the mean size) in rev-vdW-DF2, 1.59 (47%) in r²SCAN+rVV10, 1.94 (57%) in optB88-vdW and 1.76 (52%) in RPBE. Every one was too far uphill in every method, so the methods' spread doesn't show this error. VASP repeated three of them in all but RPBE, and was a further 0.05 to 0.36 eV uphill (2% to 13% of the error). In rev-vdW-DF2, 93 differences between them of over 0.3 eV (5.1 on average) were 15% off, and 95% had the right sign. So rev-vdW-DF2 missed our pass mark (0.5 eV and 15%). For 3 that burn two precursors' ligands, the mean absolute error was 5.53 eV (8.9% of the mean size) in rev-vdW-DF2, 4.46 (7.1%) in r²SCAN+rVV10, 5.67 (9.1%) in optB88-vdW and 4.88 (7.8%) in RPBE. So rev-vdW-DF2 missed our pass mark (the same).", "Against 15 barriers of small molecules on Ru, Rh, Ir and NiAl, derived from measurements (three are those of functionals that match molecular beams, one of them RPBE), the mean absolute error was 0.41 eV (46% of the mean size) in rev-vdW-DF2, 0.50 (55%) in r²SCAN+rVV10, 0.35 (39%) in optB88-vdW and 0.16 (18%) in RPBE. On average rev-vdW-DF2 put the 7 from the gas 0.56 eV (77%) too low, the 5 splittings on the surface 0.29 eV (31%) too low and the 3 recombinations 0.28 eV (22%) too high. In rev-vdW-DF2, 29 differences between them of over 0.2 eV (0.87 on average) were 58% off, and 86% had the right sign. So rev-vdW-DF2 missed our pass mark (0.2 eV and 25%, with differences under 50% off and 85% right in sign). RPBE met it. Trends between faces are barely tested. No measured case had a halogen, a precursor or a large ligand, or was on Mo or a silicide.", "Against 9 binding energies of H, O and small molecules on Ru, Rh and Ir, derived from measurements, the mean absolute error was 0.33 eV (29% of the mean size) in rev-vdW-DF2, 0.49 (43%) in r²SCAN+rVV10, 0.33 (29%) in optB88-vdW and 0.29 (25%) in RPBE. In rev-vdW-DF2, all of them were too strong. RPBE's error is mostly that of NH₃ and two alkanes, which it binds too weakly or not at all. In rev-vdW-DF2, 7 differences between them of over 0.2 eV (0.61 on average) were 25% off, and 100% had the right sign. So rev-vdW-DF2 missed our pass mark (0.2 eV and 25%, with differences under 50% off and 85% right in sign). Trends between faces are barely tested. No measured case had a halogen, a precursor or a large ligand, or was on Mo or a compound."], "this_network": {"fragments": 105, "steps": {"with a saddle": 149}, "layers": 17}, "how_steps_are_given": "Each functional's list is the reaction energy and the barrier (electronic, in eV), and log10 of the rate constant per second at 200, 300 and 400 °C. All are for the bare face, and count from reactants that lie apart, so crowding changes them. A rate is the constant times each reactant's coverage, and a landing's is for one site at its dose's pressure. The bonds and the prefactor are rev-vdW-DF2's, and the prefactor goes with the electronic barrier at 300 °C. The lists of fastest steps rank only scissions, chosen transfers and desorption, and not additions or most other reverse steps, which may be faster.", "cycle": {"simulation": "rev-vdW-DF2's at 400 °C", "outcome": "no growth of Ni, with solid C favoured", "route": "A closed route for one unit of film, which doesn't run at any useful rate. It's pieced together from the commonest steps in any of that simulation's cycles, with a preference for taking up a co-reactant and for ordinary by-products.", "net": {"reaction": "Ni(iPr-dad)2(g) + 10 CH3CH(CH3)OH(g) → Ni(s) + 10 CH3C(CH3)O(g) + 4 HCN(g) + 12 CH4(g)", "electronic energy, and free energy at 200, 300 and 400 °C with each gas at 1 bar, in eV": {"rev-vdW-DF2": [4.43, -9.06, -11.5, -13.92], "r²SCAN+rVV10": [5.03, -8.47, -10.9, -13.33], "optB88-vdW": [3.89, -9.61, -12.04, -14.46], "RPBE": [-0.81, -14.3, -16.74, -19.16]}, "agreement": "The functionals agree on the sign at 300 °C, where they differ by up to 5.84 eV, or 46% of its mean size.", "by_other_methods": {"about": "Enthalpy at 298 K, partly from measurement. The gases and the solid's free atoms are in each method, in Gaussians, with rev-vdW-DF2's vibrations. The atoms condense by their elements' measured enthalpies of sublimation (CRC Handbook, 2000), and a compound forms from its elements in rev-vdW-DF2. It has no spin–orbit coupling, whose lowering of a heavy atom would put deposition further downhill. No rate or simulation uses it. Against the tabulated enthalpies of 12 reductions of gaseous halides and oxides by H₂, the mean absolute error was 0.46 eV (20% of the mean size) in ωB97M-V, 0.55 (23%) in ωB97M(2) and 0.35 (15%) in CCSD(T). So ωB97M-V missed our pass mark (0.5 eV and 15%). On the 26 reactions by which the slabs' methods were checked, the mean absolute error was 0.72 eV (21% of the mean size) in ωB97M-V, 0.85 (25%) in ωB97M(2) and 0.32 (9.4%) in CCSD(T). On the 3 that burn ligands, the mean absolute error was 1.68 eV (2.7% of the mean size) in ωB97M-V, 1.68 (2.7%) in ωB97M(2) and 0.32 (2.1%) in CCSD(T) (on the 1 that gave a value). No scored case had Rh or Ir. The double hybrid ωB97M(2) can break down on Ni and Co complexes: it gives 4.0 eV for Ni(CO)4 → Ni + 4 CO, over twice CCSD(T)'s 1.9. No scored case had Co.", "enthalpy_at_25_°C_eV": {"ωB97M-V": 1.92, "ωB97M(2)": 2.07}}}, "doses": [{"dose": "Ni(iPr-dad)2", "sum": "Ni(iPr-dad)2(g) + 20 CHCC* → Ni(s) + 4 HCN(g) + 12 CH4(g) + 30 C2*", "steps": [{"step": "Ni(iPr-dad)2(g) → Ni(iPr-dad)2*", "rev-vdW-DF2": [-2.99, 0.0, 3.6, 3.6, 3.6], "r²SCAN+rVV10": [-3.67, 0.0, 3.6, 3.6, 3.6], "optB88-vdW": [-3.04, 0.0, 3.6, 3.6, 3.6], "RPBE": [1.14, 1.14, -17.4, -15.3, -13.7]}, {"step": "Ni(iPr-dad)2* → Ni(CH3CH(CH3)NCHCHNC(CH3)CH3)(iPr-dad)* + H*", "rev-vdW-DF2": [-0.85, 0.75, 7.4, 8.5, 9.3], "r²SCAN+rVV10": [-0.99, 0.53, 9.7, 10.5, 11.0], "optB88-vdW": [-0.72, 0.81, 6.8, 8.0, 8.9], "RPBE": [-0.58, 0.92, 5.6, 7.1, 8.1], "bonds_at_the_saddle": "C–H 1.44 Å", "log10_prefactor": 15.1}, {"step": "Ni(CH3CH(CH3)NCHCHNC(CH3)CH3)(iPr-dad)* → Ni(iPr-dad)* + CH3CH(CH3)NCHCHNC(CH3)CH3*", "rev-vdW-DF2": [-0.05, 1.17, 0.6, 2.8, 4.3], "r²SCAN+rVV10": [0.11, 1.28, -0.6, 1.8, 3.5], "optB88-vdW": [-0.07, 1.09, 1.4, 3.4, 4.9], "RPBE": [-0.7, 1.0, 2.4, 4.3, 5.6], "bonds_at_the_saddle": "Ni–N 2.72 Å", "log10_prefactor": 13.0}, {"step": "Ni(iPr-dad)* → Ni(CH3CH(CH3)NCHCHNC(CH3)CH3)* + H*", "rev-vdW-DF2": [-0.03, 0.56, 8.7, 9.5, 10.0], "r²SCAN+rVV10": [-0.18, 0.53, 9.0, 9.7, 10.3], "optB88-vdW": [0.06, 0.64, 7.8, 8.8, 9.4], "RPBE": [0.08, 0.83, 5.9, 7.1, 8.0], "bonds_at_the_saddle": "C–H 1.60 Å", "log10_prefactor": 14.4}, {"step": "Ni(CH3CH(CH3)NCHCHNC(CH3)CH3)* → Ni* + CH3CH(CH3)NCHCHNC(CH3)CH3*", "note": "Its top is the highest of several saddles.", "rev-vdW-DF2": [0.25, 0.75, 3.7, 5.1, 6.0], "r²SCAN+rVV10": [0.34, 0.92, 1.9, 3.6, 4.7], "optB88-vdW": [0.26, 0.77, 3.5, 4.9, 5.8], "RPBE": [0.25, 1.11, -0.1, 1.9, 3.3], "bonds_at_the_saddle": "Ni–N 2.78 Å", "log10_prefactor": 11.6}, {"step": "CH3CH(CH3)NCHCHNC(CH3)CH3* → CH3CH(CH3)NCHCNC(CH3)CH3* + H*", "times": "2", "rev-vdW-DF2": [-0.22, 0.41, 10.3, 10.8, 11.2], "r²SCAN+rVV10": [-0.22, 0.44, 9.9, 10.6, 11.0], "optB88-vdW": [-0.17, 0.49, 9.4, 10.1, 10.6], "RPBE": [-0.21, 0.43, 10.0, 10.6, 11.0], "bonds_at_the_saddle": "C–H 1.64 Å", "log10_prefactor": 14.4}, {"step": "CH3CH(CH3)NCHCNC(CH3)CH3* → CH3CH(CH3)NCHCNC(CH2)CH3* + H*", "times": "2", "rev-vdW-DF2": [0.05, 0.81, 5.0, 6.2, 7.1], "r²SCAN+rVV10": [0.0, 0.81, 5.0, 6.2, 7.0], "optB88-vdW": [0.2, 0.92, 3.8, 5.2, 6.2], "RPBE": [0.59, 1.24, 0.4, 2.4, 3.9], "bonds_at_the_saddle": "C–H 1.42 Å", "log10_prefactor": 13.3}, {"step": "CH3CH(CH3)NCHCNC(CH2)CH3* → CH3CH(CH3)NCHCNC(CH2)CH2* + H*", "times": "2", "rev-vdW-DF2": [-0.13, 0.54, 8.2, 9.0, 9.5], "r²SCAN+rVV10": [-0.1, 0.6, 7.6, 8.5, 9.1], "optB88-vdW": [-0.12, 0.58, 7.8, 8.6, 9.3], "RPBE": [0.02, 0.66, 6.9, 7.9, 8.7], "bonds_at_the_saddle": "C–H 1.44 Å", "log10_prefactor": 13.7}, {"step": "CH3CH(CH3)NCHCNC(CH2)CH2* → CH3CH(CH2)NCHCNC(CH2)CH2* + H*", "times": "2", "rev-vdW-DF2": [0.15, 0.79, 5.8, 6.9, 7.8], "r²SCAN+rVV10": [0.02, 0.78, 5.9, 7.1, 7.9], "optB88-vdW": [0.26, 0.89, 4.7, 6.1, 7.1], "RPBE": [0.53, 1.08, 2.7, 4.4, 5.6], "bonds_at_the_saddle": "C–H 1.59 Å", "log10_prefactor": 13.9}, {"step": "CH3CH(CH2)NCHCNC(CH2)CH2* → CH3CH(CH)NCHCNC(CH2)CH2* + H*", "times": "2", "rev-vdW-DF2": [-0.18, 0.42, 9.9, 10.5, 11.0], "r²SCAN+rVV10": [-0.12, 0.44, 9.8, 10.4, 10.9], "optB88-vdW": [-0.11, 0.5, 9.1, 9.8, 10.4], "RPBE": [-0.08, 0.5, 9.1, 9.8, 10.4], "bonds_at_the_saddle": "C–H 1.68 Å", "log10_prefactor": 14.3}, {"step": "CH3CH(CH)NCHCNC(CH2)CH2* → CH3CH(C)NCHCNC(CH2)CH2* + H*", "times": "2", "rev-vdW-DF2": [-0.14, 0.58, 8.1, 9.0, 9.6], "r²SCAN+rVV10": [0.04, 0.78, 6.0, 7.2, 8.1], "optB88-vdW": [-0.13, 0.63, 7.6, 8.6, 9.2], "RPBE": [-0.16, 0.59, 8.1, 9.0, 9.6], "bonds_at_the_saddle": "C–H 1.49 Å", "log10_prefactor": 14.1}, {"step": "CH3CH(C)NCHCNC(CH2)CH2* → CH3CH(C)NCHCNC(CH)CH2* + H*", "times": "2", "rev-vdW-DF2": [0.43, 1.08, 3.6, 5.4, 6.6], "r²SCAN+rVV10": [0.51, 1.2, 2.4, 4.3, 5.7], "optB88-vdW": [0.57, 1.23, 2.0, 4.0, 5.5], "RPBE": [0.61, 1.3, 1.3, 3.5, 5.0], "bonds_at_the_saddle": "C–H 1.83 Å", "log10_prefactor": 14.9}, {"step": "CH3CH(C)NCHCNC(CH)CH2* → CH3CH(C)NCHCNCCH2* + CH*", "times": "2", "rev-vdW-DF2": [0.21, 0.43, 8.5, 9.3, 9.8], "r²SCAN+rVV10": [0.34, 0.48, 8.0, 8.9, 9.5], "optB88-vdW": [0.14, 0.44, 8.4, 9.2, 9.8], "RPBE": [0.12, 0.43, 8.5, 9.3, 9.8], "bonds_at_the_saddle": "C–C 1.93 Å", "log10_prefactor": 13.1}, {"step": "CH3CH(C)NCHCNCCH2* → CH3CH(C)NCHCNCCH* + H*", "times": "2", "rev-vdW-DF2": [-0.12, 0.64, 7.6, 8.6, 9.3], "r²SCAN+rVV10": [-0.1, 0.65, 7.5, 8.6, 9.3], "optB88-vdW": [-0.12, 0.66, 7.3, 8.4, 9.2], "RPBE": [-0.18, 0.57, 8.3, 9.2, 9.9], "bonds_at_the_saddle": "C–H 1.65 Å", "log10_prefactor": 14.3}, {"step": "CH3CH(C)NCHCNCCH* → CH3CH(C)NCHCNC* + CH*", "times": "2", "rev-vdW-DF2": [-0.23, 0.86, 3.8, 5.3, 6.4], "r²SCAN+rVV10": [-0.18, 0.9, 3.4, 5.0, 6.1], "optB88-vdW": [-0.17, 0.87, 3.7, 5.2, 6.3], "RPBE": [-0.11, 0.86, 3.8, 5.3, 6.4], "bonds_at_the_saddle": "C–C 2.08 Å", "log10_prefactor": 12.9}, {"step": "CH3CH(C)NCHCNC* → CH3CH(C)NCHC* + CN*", "times": "2", "rev-vdW-DF2": [-0.28, 0.64, 6.8, 8.0, 8.8], "r²SCAN+rVV10": [-0.4, 0.6, 7.3, 8.4, 9.1], "optB88-vdW": [-0.3, 0.61, 7.1, 8.2, 9.0], "RPBE": [-0.54, 0.57, 7.6, 8.6, 9.3], "bonds_at_the_saddle": "N–C 1.89 Å", "log10_prefactor": 13.6}, {"step": "CH3CH(C)NCHC* → CH3C(C)NCHC* + H*", "times": "2", "rev-vdW-DF2": [-0.48, 0.55, 8.9, 9.7, 10.3], "r²SCAN+rVV10": [-0.54, 0.48, 9.6, 10.2, 10.7], "optB88-vdW": [-0.44, 0.62, 8.2, 9.1, 9.7], "RPBE": [-0.44, 0.72, 7.1, 8.2, 8.9], "bonds_at_the_saddle": "C–H 1.52 Å", "log10_prefactor": 14.5}, {"step": "CH3C(C)NCHC* → CH2C(C)NCHC* + H*", "times": "2", "rev-vdW-DF2": [0.56, 1.25, 0.3, 2.3, 3.8], "r²SCAN+rVV10": [0.56, 1.39, -1.2, 1.1, 2.7], "optB88-vdW": [0.71, 1.37, -1.0, 1.3, 2.9], "RPBE": [1.1, 1.68, -4.4, -1.5, 0.5], "bonds_at_the_saddle": "C–H 1.56 Å", "log10_prefactor": 13.3}, {"step": "CH2C(C)NCHC* → CHC(C)NCHC* + H*", "times": "2", "rev-vdW-DF2": [0.08, 0.65, 7.5, 8.5, 9.3], "r²SCAN+rVV10": [0.18, 0.73, 6.7, 7.9, 8.7], "optB88-vdW": [0.12, 0.7, 7.0, 8.1, 8.9], "RPBE": [0.17, 0.75, 6.5, 7.7, 8.6], "bonds_at_the_saddle": "C–H 1.78 Å", "log10_prefactor": 14.3}, {"step": "CHC(C)NCHC* → CCHNCC* + CH*", "times": "2", "rev-vdW-DF2": [-0.17, 0.68, 6.4, 7.6, 8.5], "r²SCAN+rVV10": [-0.18, 0.71, 6.0, 7.3, 8.2], "optB88-vdW": [-0.21, 0.69, 6.3, 7.5, 8.4], "RPBE": [-0.27, 0.69, 6.3, 7.5, 8.4], "bonds_at_the_saddle": "C–C 1.94 Å", "log10_prefactor": 13.6}, {"step": "CCHNCC* → CCHNC* + C*", "times": "2", "rev-vdW-DF2": [0.31, 1.31, -0.9, 1.5, 3.2], "r²SCAN+rVV10": [0.44, 1.37, -1.5, 1.0, 2.7], "optB88-vdW": [0.34, 1.37, -1.6, 0.9, 2.7], "RPBE": [0.43, 1.43, -2.2, 0.4, 2.3], "bonds_at_the_saddle": "C–C 1.98 Å", "log10_prefactor": 13.0}, {"step": "CCHNC* → CHC* + CN*", "times": "2", "rev-vdW-DF2": [-0.03, 1.13, 2.2, 4.2, 5.7], "r²SCAN+rVV10": [-0.44, 0.94, 4.2, 5.9, 7.1], "optB88-vdW": [0.02, 1.1, 2.6, 4.5, 5.9], "RPBE": [0.2, 1.25, 0.9, 3.2, 4.8], "bonds_at_the_saddle": "C–N 2.03 Å", "log10_prefactor": 14.2}, {"step": "CHCC* → C2* + CH*", "times": "20", "rev-vdW-DF2": [0.22, 1.14, 1.2, 3.3, 4.7], "r²SCAN+rVV10": [0.19, 1.2, 0.6, 2.8, 4.3], "optB88-vdW": [0.23, 1.19, 0.7, 2.9, 4.4], "RPBE": [0.25, 1.21, 0.4, 2.6, 4.2], "bonds_at_the_saddle": "C–C 1.94 Å", "log10_prefactor": 13.3}, {"step": "CHC* → C2* + H*", "times": "2", "rev-vdW-DF2": [0.51, 1.3, 1.0, 3.1, 4.7], "r²SCAN+rVV10": [0.42, 1.28, 1.2, 3.3, 4.8], "optB88-vdW": [0.53, 1.35, 0.4, 2.6, 4.2], "RPBE": [0.57, 1.35, 0.4, 2.7, 4.3], "bonds_at_the_saddle": "C–H 1.46 Å", "log10_prefactor": 14.5}, {"step": "CH* → C* + H*", "times": "14", "rev-vdW-DF2": [0.43, 1.3, 0.7, 3.0, 4.5], "r²SCAN+rVV10": [0.42, 1.27, 1.0, 3.2, 4.7], "optB88-vdW": [0.48, 1.36, 0.1, 2.5, 4.1], "RPBE": [0.58, 1.43, -0.7, 1.8, 3.5], "bonds_at_the_saddle": "C–H 1.73 Å", "log10_prefactor": 14.4}, {"step": "CN* + H* → HCN*", "times": "4", "rev-vdW-DF2": [-0.07, 1.0, 3.3, 5.2, 6.5], "r²SCAN+rVV10": [0.06, 1.1, 2.3, 4.3, 5.7], "optB88-vdW": [-0.07, 1.02, 3.1, 5.0, 6.3], "RPBE": [-0.09, 1.0, 3.3, 5.2, 6.5], "bonds_at_the_saddle": "C–H 1.66 Å", "log10_prefactor": 13.9}, {"step": "HCN* → HCN(g)", "times": "4", "rev-vdW-DF2": [1.7, 1.7, -0.9, 2.2, 4.3], "r²SCAN+rVV10": [1.92, 1.92, -3.2, 0.3, 2.7], "optB88-vdW": [1.55, 1.55, 0.7, 3.5, 5.4], "RPBE": [0.83, 0.83, 8.3, 9.8, 10.8], "log10_prefactor": 17.1}, {"step": "CH* + H* → CH2*", "times": "12", "rev-vdW-DF2": [0.38, 0.66, 6.4, 7.7, 8.6], "r²SCAN+rVV10": [0.29, 0.65, 6.6, 7.9, 8.7], "optB88-vdW": [0.36, 0.67, 6.3, 7.6, 8.5], "RPBE": [0.33, 0.65, 6.6, 7.9, 8.7], "bonds_at_the_saddle": "C–H 1.67 Å", "log10_prefactor": 13.6}, {"step": "CH2* + H* → CH3*", "times": "12", "rev-vdW-DF2": [-0.02, 0.63, 6.8, 8.0, 8.9], "r²SCAN+rVV10": [-0.12, 0.62, 6.9, 8.1, 8.9], "optB88-vdW": [-0.07, 0.63, 6.8, 8.0, 8.9], "RPBE": [-0.12, 0.61, 7.0, 8.2, 9.0], "bonds_at_the_saddle": "C–H 1.74 Å", "log10_prefactor": 13.5}, {"step": "CH3* + H* → CH4*", "times": "12", "rev-vdW-DF2": [0.14, 0.92, 4.3, 6.1, 7.4], "r²SCAN+rVV10": [0.25, 1.09, 2.4, 4.6, 6.1], "optB88-vdW": [-0.02, 0.85, 5.0, 6.7, 7.9], "RPBE": [-0.42, 0.72, 6.4, 7.8, 8.9], "bonds_at_the_saddle": "C–H 1.56 Å", "log10_prefactor": 14.1}, {"step": "CH4* → CH4(g)", "times": "12", "rev-vdW-DF2": [0.13, 0.13, 11.5, 11.5, 11.5], "r²SCAN+rVV10": [0.16, 0.16, 11.1, 11.2, 11.3], "optB88-vdW": [0.17, 0.17, 11.0, 11.1, 11.2], "RPBE": [-0.08, 0.0, 13.0, 13.1, 13.0], "log10_prefactor": 12.7}, {"step": "2 C* → C2*", "times": "8", "rev-vdW-DF2": [-0.36, 1.11, 1.7, 3.7, 5.2], "r²SCAN+rVV10": [-0.66, 1.13, 1.5, 3.5, 5.0], "optB88-vdW": [-0.37, 1.12, 1.6, 3.6, 5.1], "RPBE": [-0.51, 1.05, 2.4, 4.3, 5.6], "bonds_at_the_saddle": "C–C 2.00 Å", "log10_prefactor": 13.5}, {"step": "Ni* → Ni(s)", "reaction_energy_eV": {"rev-vdW-DF2": -1.17, "r²SCAN+rVV10": -1.26, "optB88-vdW": -1.11, "RPBE": -1.05}}]}, {"dose": "CH3CH(CH3)OH", "sum": "10 CH3CH(CH3)OH(g) + 30 C2* → 10 CH3C(CH3)O(g) + 20 CHCC*", "steps": [{"step": "CH3CH(CH3)OH(g) → CH3CH(CH3)OH*", "times": "10", "rev-vdW-DF2": [-0.72, 0.0, 5.0, 5.0, 4.9], "r²SCAN+rVV10": [-0.9, 0.0, 5.0, 5.0, 4.9], "optB88-vdW": [-0.81, 0.0, 5.0, 5.0, 4.9], "RPBE": [0.09, 0.09, -0.1, 0.3, 0.6]}, {"step": "CH3CH(CH3)OH* → CH3CH(CH3)O* + H*", "times": "10", "rev-vdW-DF2": [-0.68, 0.85, 5.9, 7.2, 8.1], "r²SCAN+rVV10": [-0.93, 0.76, 6.9, 8.0, 8.8], "optB88-vdW": [-0.66, 0.89, 5.5, 6.8, 7.8], "RPBE": [-0.32, 1.07, 3.6, 5.3, 6.5], "bonds_at_the_saddle": "O–H 1.26 Å", "log10_prefactor": 14.7}, {"step": "CH3CH(CH3)O* → CH3C(CH3)O* + H*", "times": "10", "rev-vdW-DF2": [0.26, 0.86, 5.7, 7.0, 7.9], "r²SCAN+rVV10": [0.39, 0.96, 4.6, 6.1, 7.2], "optB88-vdW": [0.34, 0.96, 4.7, 6.2, 7.2], "RPBE": [0.52, 1.05, 3.7, 5.3, 6.5], "bonds_at_the_saddle": "C–H 1.56 Å", "log10_prefactor": 14.6}, {"step": "CH3C(CH3)O* → CH3C(CH3)O(g)", "times": "10", "rev-vdW-DF2": [0.79, 0.79, 10.3, 11.7, 12.6], "r²SCAN+rVV10": [1.1, 1.1, 7.0, 9.0, 10.3], "optB88-vdW": [0.83, 0.83, 9.9, 11.3, 12.3], "RPBE": [-0.46, 0.0, 13.0, 13.1, 13.1], "log10_prefactor": 18.6}, {"step": "C2* → 2 C*", "times": "10", "rev-vdW-DF2": [0.36, 1.46, -2.3, 0.4, 2.3], "r²SCAN+rVV10": [0.66, 1.79, -5.7, -2.5, -0.2], "optB88-vdW": [0.37, 1.49, -2.6, 0.1, 2.0], "RPBE": [0.51, 1.56, -3.3, -0.4, 1.6], "bonds_at_the_saddle": "C–C 2.00 Å", "log10_prefactor": 13.3}, {"step": "C* + H* → CH*", "times": "20", "rev-vdW-DF2": [-0.43, 0.87, 4.6, 6.2, 7.3], "r²SCAN+rVV10": [-0.42, 0.85, 4.8, 6.3, 7.5], "optB88-vdW": [-0.48, 0.88, 4.5, 6.1, 7.3], "RPBE": [-0.58, 0.85, 4.7, 6.3, 7.4], "bonds_at_the_saddle": "C–H 1.73 Å", "log10_prefactor": 13.8}, {"step": "C2* + CH* → CHCC*", "times": "20", "rev-vdW-DF2": [-0.22, 0.92, 3.3, 5.0, 6.2], "r²SCAN+rVV10": [-0.19, 1.01, 2.4, 4.3, 5.6], "optB88-vdW": [-0.23, 0.95, 3.0, 4.8, 6.0], "RPBE": [-0.25, 0.96, 2.9, 4.7, 5.9], "bonds_at_the_saddle": "C–C 1.94 Å", "log10_prefactor": 13.1}]}]}, "competing_reactions": {"fastest_steps_of_each_reactant_and_ligand": {"Ni(iPr-dad)2*": [{"step": "Ni(iPr-dad)2* → Ni(CH3CH(CH3)NCHCHNC(CH3)CH3)(iPr-dad)* + H*", "values": "as above"}, {"step": "Ni(iPr-dad)2* → Ni(iPr-dad)* + iPr-dad*", "note": "Its top is the highest of several saddles.", "rev-vdW-DF2": [-0.73, 1.77, -3.8, -0.5, 1.8], "r²SCAN+rVV10": [-0.8, 1.74, -3.4, -0.2, 2.0], "optB88-vdW": [-0.66, 1.66, -2.6, 0.4, 2.6], "RPBE": [-1.09, 1.22, 2.1, 4.3, 5.9], "bonds_at_the_saddle": "Ni–N 2.81 Å", "log10_prefactor": 15.1}, {"step": "Ni(iPr-dad)2* → Ni(iPr-dad)2(g)", "rev-vdW-DF2": [2.99, 2.99, -9.9, -4.3, -0.5], "r²SCAN+rVV10": [3.67, 3.67, -17.2, -10.4, -5.6], "optB88-vdW": [3.04, 3.04, -10.5, -4.8, -0.8], "RPBE": [-1.14, 0.0, 13.0, 13.1, 13.1], "log10_prefactor": 21.9}], "CH3CH(CH3)OH*": [{"step": "CH3CH(CH3)OH* → CH3CH(CH3)OH(g)", "rev-vdW-DF2": [0.72, 0.72, 9.5, 10.7, 11.5], "r²SCAN+rVV10": [0.9, 0.9, 7.6, 9.1, 10.1], "optB88-vdW": [0.81, 0.81, 8.6, 9.9, 10.8], "RPBE": [-0.09, 0.0, 13.0, 13.1, 13.1], "log10_prefactor": 17.0}, {"step": "CH3CH(CH3)OH* → CH3CH(CH3)O* + H*", "values": "as above"}, {"step": "CH3CH(CH3)OH* → CH3C(CH3)OH* + H*", "rev-vdW-DF2": [0.13, 0.91, 5.2, 6.6, 7.6], "r²SCAN+rVV10": [0.15, 1.09, 3.4, 5.1, 6.3], "optB88-vdW": [0.2, 0.99, 4.4, 5.9, 7.0], "RPBE": [0.59, 1.13, 2.9, 4.7, 6.0], "bonds_at_the_saddle": "C–H 1.73 Å", "log10_prefactor": 14.6}], "iPr-dad*": [{"step": "iPr-dad* → 2 CH3CH(CH3)NCH*", "rev-vdW-DF2": [-0.11, 0.45, 8.7, 9.5, 10.1], "r²SCAN+rVV10": [0.08, 0.59, 7.3, 8.3, 9.1], "optB88-vdW": [-0.09, 0.51, 8.2, 9.1, 9.7], "RPBE": [-0.33, 0.44, 8.9, 9.6, 10.2], "bonds_at_the_saddle": "C–C 1.88 Å", "log10_prefactor": 13.5}, {"step": "iPr-dad* → CH3CH(CH3)NCHCHNC(CH3)CH3* + H*", "rev-vdW-DF2": [-0.17, 0.73, 6.7, 7.8, 8.5], "r²SCAN+rVV10": [-0.09, 0.8, 5.9, 7.2, 8.0], "optB88-vdW": [-0.14, 0.82, 5.7, 7.0, 7.8], "RPBE": [-0.19, 0.98, 4.0, 5.6, 6.7], "bonds_at_the_saddle": "C–H 1.54 Å", "log10_prefactor": 14.2}, {"step": "iPr-dad* → iPr-dad(g)", "rev-vdW-DF2": [2.66, 2.66, -8.1, -3.2, 0.2], "r²SCAN+rVV10": [3.2, 3.2, -13.8, -8.0, -3.9], "optB88-vdW": [2.65, 2.65, -7.9, -3.1, 0.3], "RPBE": [0.09, 0.09, 13.0, 13.1, 13.1], "log10_prefactor": 20.2}]}, "the_precursor_alone": {"about": "One dose and purge of the precursor on the clean face at 400 °C, in rev-vdW-DF2's simulation.", "gases_given_off_less_taken_up_per_nm2": {"H2(g)": 15, "HCN(g)": 1.8, "Ni(iPr-dad)2(g)": -1.1}, "left_on_each_nm2": {"CCHNCC*": 2.8, "CHCC*": 1.6, "C2*": 0.31}, "one_of_its_routes": "Ni(iPr-dad)2(g) → Ni(s) + 2 CCHNCC* + 2 HCN(g) + 2 CHCC* + 13 H2(g)", "steps": [{"step": "Ni(iPr-dad)2(g) → Ni(iPr-dad)2*", "values": "as above"}, {"step": "Ni(iPr-dad)2* → Ni(CH3CH(CH3)NCHCHNC(CH3)CH3)(iPr-dad)* + H*", "values": "as above"}, {"step": "Ni(CH3CH(CH3)NCHCHNC(CH3)CH3)(iPr-dad)* → Ni(iPr-dad)* + CH3CH(CH3)NCHCHNC(CH3)CH3*", "values": "as above"}, {"step": "Ni(iPr-dad)* → Ni(CH3CH(CH3)NCHCHNC(CH3)CH3)* + H*", "values": "as above"}, {"step": "Ni(CH3CH(CH3)NCHCHNC(CH3)CH3)* → Ni* + CH3CH(CH3)NCHCHNC(CH3)CH3*", "values": "as above"}, {"step": "CH3CH(CH3)NCHCHNC(CH3)CH3* → CH3CH(CH3)NCHCNC(CH3)CH3* + H*", "times": "2", "values": "as above"}, {"step": "CH3CH(CH3)NCHCNC(CH3)CH3* → CH3CH(CH3)NCHCNC(CH2)CH3* + H*", "times": "2", "values": "as above"}, {"step": "CH3CH(CH3)NCHCNC(CH2)CH3* → CH3CH(CH3)NCHCNC(CH2)CH2* + H*", "times": "2", "values": "as above"}, {"step": "CH3CH(CH3)NCHCNC(CH2)CH2* → CH3CH(CH2)NCHCNC(CH2)CH2* + H*", "times": "2", "values": "as above"}, {"step": "CH3CH(CH2)NCHCNC(CH2)CH2* → CH3CH(CH)NCHCNC(CH2)CH2* + H*", "times": "2", "values": "as above"}, {"step": "CH3CH(CH)NCHCNC(CH2)CH2* → CH3CH(C)NCHCNC(CH2)CH2* + H*", "times": "2", "values": "as above"}, {"step": "CH3CH(C)NCHCNC(CH2)CH2* → CH3CH(C)NCHCNC(CH)CH2* + H*", "times": "2", "values": "as above"}, {"step": "CH3CH(C)NCHCNC(CH)CH2* → CH3CH(C)NCHCNCCH2* + CH*", "times": "2", "values": "as above"}, {"step": "CH3CH(C)NCHCNCCH2* → CH3CH(C)NCHCNCCH* + H*", "times": "2", "values": "as above"}, {"step": "CH3CH(C)NCHCNCCH* → CH3CH(C)NCHCNC* + CH*", "times": "2", "values": "as above"}, {"step": "CH3CH(C)NCHCNC* → CH3CH(C)NCHC* + CN*", "times": "2", "values": "as above"}, {"step": "CH3CH(C)NCHC* → CH3C(C)NCHC* + H*", "times": "2", "values": "as above"}, {"step": "CH3C(C)NCHC* → CH2C(C)NCHC* + H*", "times": "2", "values": "as above"}, {"step": "CH2C(C)NCHC* → CHC(C)NCHC* + H*", "times": "2", "values": "as above"}, {"step": "CHC(C)NCHC* → CCHNCC* + CH*", "times": "2", "values": "as above"}, {"step": "2 CH* → C2H2*", "times": "2", "rev-vdW-DF2": [-0.32, 0.75, 5.0, 6.5, 7.4], "r²SCAN+rVV10": [-0.52, 0.66, 6.0, 7.3, 8.1], "optB88-vdW": [-0.28, 0.78, 4.6, 6.1, 7.2], "RPBE": [-0.31, 0.78, 4.7, 6.2, 7.2], "bonds_at_the_saddle": "C–C 1.90 Å", "log10_prefactor": 13.0}, {"step": "C2H2* → CHC* + H*", "times": "2", "rev-vdW-DF2": [0.31, 1.13, 2.9, 4.8, 6.1], "r²SCAN+rVV10": [0.29, 1.13, 2.9, 4.8, 6.2], "optB88-vdW": [0.34, 1.17, 2.4, 4.4, 5.8], "RPBE": [0.39, 1.24, 1.7, 3.9, 5.3], "bonds_at_the_saddle": "C–H 1.77 Å", "log10_prefactor": 14.7}, {"step": "CHC* → C2* + H*", "times": "2", "values": "as above"}, {"step": "CN* + H* → HCN*", "times": "2", "values": "as above"}, {"step": "HCN* → HCN(g)", "times": "2", "values": "as above"}, {"step": "C2* + CH* → CHCC*", "times": "2", "values": "as above"}, {"step": "2 H* → H2*, with no saddle by assumption", "times": "13", "note": "Many starts of H2* fell apart as they relaxed on the learned potential PET-MAD, so the simulation lets it split and rejoin with no saddle, beside any path that has one. DFT didn't test that.", "reaction_energy_eV": {"rev-vdW-DF2": 0.82, "r²SCAN+rVV10": 0.85, "optB88-vdW": 0.79, "RPBE": 0.76}}, {"step": "H2* → H2(g)", "times": "13", "rev-vdW-DF2": [0.26, 0.26, 11.8, 12.2, 12.4], "r²SCAN+rVV10": [0.35, 0.35, 10.9, 11.4, 11.7], "optB88-vdW": [0.2, 0.2, 12.5, 12.7, 12.9], "RPBE": [0.0, 0.0, 13.0, 13.1, 13.1], "log10_prefactor": 14.4}, {"step": "Ni* → Ni(s)", "values": "as above"}]}, "by_thermodynamics": {"about": "Each reactant's most favourable overall reaction by itself or with the film, whatever its rate, among the calculated solids and this network's gases, by rev-vdW-DF2's free energy at 300 °C.", "Ni(iPr-dad)2": {"reaction": "Ni(iPr-dad)2(g) → Ni(s) + 8 C(s) + 2 N2(g) + 8 CH4(g)", "electronic energy, and free energy at 200, 300 and 400 °C with each gas at 1 bar, in eV": {"rev-vdW-DF2": [-4.5, -11.27, -12.51, -13.73], "r²SCAN+rVV10": [-4.63, -11.39, -12.64, -13.86], "optB88-vdW": [-4.61, -11.37, -12.62, -13.84], "RPBE": [-6.03, -12.8, -14.04, -15.27]}, "agreement": "The functionals agree on the sign at 300 °C, where they differ by up to 1.53 eV, or 12% of its mean size."}, "CH3CH(CH3)OH": {"reaction": "CH3CH(CH3)OH(g) → 1/2 C(s) + 1/2 CO2(g) + 2 CH4(g)", "electronic energy, and free energy at 200, 300 and 400 °C with each gas at 1 bar, in eV": {"rev-vdW-DF2": [-0.65, -1.7, -1.89, -2.07], "r²SCAN+rVV10": [-0.63, -1.68, -1.87, -2.05], "optB88-vdW": [-0.7, -1.75, -1.94, -2.12], "RPBE": [-0.94, -1.99, -2.18, -2.36]}, "agreement": "The functionals agree on the sign at 300 °C, where they differ by up to 0.31 eV, or 16% of its mean size."}}, "decomposition_in_the_gas": {"method": "Single points in Gaussian bases in our DFT code, on PBE0-D3(BJ) structures, for the single steps that a search with the learned potential OrbMol-v2 found likeliest. Saddles have transition-state theory's rates, and bonds that break without one a ceiling, from rejoining at every collision. The rates are for 10 Pa of the vapour in 100 Pa of N2, and are forward ones alone, so less is lost where the products rejoin. Surfaces, chains and routes of several steps aren't counted, and can be far faster. Against 5 measured rates of silanes' and aluminium alkyls' eliminations at high pressure, the rates were off by a mean factor of 18.1 in ωB97M-V, 19.8 in PBE0-D3(BJ) and 86.0 in r²SCAN-D4. As free-energy barriers, in ωB97M-V, 8 differences between them of over 0.2 eV (0.68 on average) were 29% off, and 100% had the right sign. So ωB97M-V missed our pass mark (tenfold, with differences under 50% off and 85% right in sign). No transition metal's rate was checked, nor the slowing at low pressure. These rates aren't in the simulation.", "Ni(iPr-dad)2": {"fastest_at_400_°C": "Ni(iPr-dad)2 → Ni(iPr-dad) + iPr-dad", "doubts": ["Some of these results are doubtful; see the notes after them."], "log10 of a ceiling on the calculated channels' forward rate per second at 200, 300 and 400 °C": {"ωB97M-V": [-4.8, -0.2, 3.0], "PBE0-D3(BJ)": [-4.6, -0.4, 2.6], "r²SCAN-D4": [-3.1, 0.8, 3.5], "ωB97M(2)": [-3.0, 1.3, 4.3]}, "notes_on_the_results": {"doubts": ["The fastest channel, Ni(iPr-dad)2 → Ni(iPr-dad) + iPr-dad, needs a change of spin, so its real rate may be lower by many powers of ten."]}}, "CH3CH(CH3)OH": {"fastest_at_400_°C": "CH3CH(CH3)OH → CH3CHCH2 + H2O", "log10 of the calculated channels' forward rate per second at 200, 300 and 400 °C": {"ωB97M-V": [-16.1, -10.9, -7.3], "PBE0-D3(BJ)": [-15.7, -10.5, -6.9], "r²SCAN-D4": [-14.0, -9.2, -5.6], "ωB97M(2)": [-16.6, -11.3, -7.6], "CCSD(T)": [-16.9, -11.6, -7.8]}}}}, "simulated_growth": {"about": "Simulated every 25 °C. Growth is the metal's atoms a nm² in the last cycle, and counts from 0.15. It's unlimited, as in chemical vapour deposition, if it's over 30 or if a dose of the precursor by itself still deposits over a quarter as much after 200 to 1,900 s of it, on the shared steps, which lack any traps or routes that this cycle's add. That deposit may then still be changing, by tenfold or more. What one reactant deposits otherwise is named at about that share, and etching is a net loss of the metal. Such rates assume an endless supply of gas. Self-limited growth needn't be saturated, since the cycle may clear the residues that stop a reactant by itself. A window is where growth is self-limited, the metal's share of the deposit is within 9 at.% of the film's, the precursor doesn't go on depositing with its residues, and no foreign solid is named. One is named only if it's favoured at the end of every dose (in unlimited growth, of the precursor's), among the elements and the incomplete set of compounds, nearly all binary, that were calculated. The face also has to hold over one atom a nm² of each of its foreign elements, even if only in whole ligands, so a solid may be favoured within a window too. Of several, the one that gains most for each of its atoms is named, though another may be more stable. Where the cycles swing, and no solid passes that test in all of them, one that passes it in over half of them is named. All four functionals put every checked deposition from a halide, a carbonyl or RuO4 too far uphill, by about half of its enthalpy's mean size, so a lack of growth, or etching, may be false even where they agree.", "doubt": "With no Hubbard U, rev-vdW-DF2 forms NiO from its elements with a static energy of -1.50 eV, 40% less in size than r²SCAN+rVV10's -2.51, so it may miss an oxide. The precursor's carbon has no sink in the model's main runs, so any that stays shuts the face, and limits the growth by assumption. A lack of deposition by the precursor alone, or a window's upper end, is therefore no sign that it's stable. In the other limit, if its carbon can also become graphite with no barrier, which may be too easy, the precursor alone first goes on depositing at 200 °C in rev-vdW-DF2. Only bare C atoms and chains become graphite, so any other fragments can jam the face, and delay that by over 100 K.", "rev-vdW-DF2": {"outcomes": {"50 to 650 °C": "no growth of Ni, with solid C favoured"}, "°C": [100, 150, 200, 250, 300, 350, 400], "Ni in a cycle": [0, 0, 0, 0, 0, 0, 0], "Ni from the precursor alone, with no sink for its carbon": [0.0089, 0, 0, 0, 0, 0, 0], "Ni from the precursor alone, if its residues can form solids, and its carbon graphite, with no barrier": [0.0089, 0, 0.21, 1.9, 13, 130, 950], "where_the_layer_swings_from_cycle_to_cycle_so_that_the_last_ones'_mean_is_given": "575 to 650 °C", "C left in broken ligands by its first dose": [8.4, 13, 18, 17, 17, 17, 16], "at_400_°C_where_the_cycles_give_no_growth": {"left_on_each_nm2": {"CCHNCC*": 2.8, "CHCC*": 1.5, "C2*": 0.41}}}, "r²SCAN+rVV10": {"outcomes": {"50 to 650 °C": "no growth of Ni, with solid C favoured"}, "°C": [100, 150, 200, 250, 300, 350, 400], "Ni in a cycle": [0, 0, 0, 0, 0, 0, 0], "Ni from the precursor alone, with no sink for its carbon": [0, 0.013, 0, 0, 0, 0, 0], "Ni from the precursor alone, if its residues can form solids, and its carbon graphite, with no barrier": [0, 0.02, 0.08, 1.8, 4.5, 33, 230], "where_the_layer_swings_from_cycle_to_cycle_so_that_the_last_ones'_mean_is_given": "550 to 625 °C", "C left in broken ligands by its first dose": [8.3, 8.6, 14, 18, 18, 17, 16], "at_400_°C_where_the_cycles_give_no_growth": {"left_on_each_nm2": {"CCHNCC*": 1.8, "CHCC*": 1.7, "C2*": 1.5, "C*": 0.058}}}, "optB88-vdW": {"outcomes": {"50 to 650 °C": "no growth of Ni, with solid C favoured"}, "°C": [100, 150, 200, 250, 300, 350, 400], "Ni in a cycle": [0, 0, 0, 0, 0, 0, 0], "Ni from the precursor alone, with no sink for its carbon": [0, 0, 0, 0, 0, 0, 0], "Ni from the precursor alone, if its residues can form solids, and its carbon graphite, with no barrier": [0, 0, 0.044, 1.1, 4.4, 41, 320], "where_the_layer_swings_from_cycle_to_cycle_so_that_the_last_ones'_mean_is_given": "575 to 650 °C", "C left in broken ligands by its first dose": [9.2, 18, 18, 18, 18, 17, 17], "at_400_°C_where_the_cycles_give_no_growth": {"left_on_each_nm2": {"CCHNCC*": 3.2, "CHCC*": 0.93, "C2*": 0.48}}}, "RPBE": {"outcomes": {"50 to 650 °C": "no growth of Ni"}, "°C": [100, 150, 200, 250, 300, 350, 400], "Ni in a cycle": [0, 0, 0, 0, 0, 0, 0], "Ni from the precursor alone, with no sink for its carbon": [0, 0, 0, 0, 0, 0, 0], "Ni from the precursor alone, if its residues can form solids, and its carbon graphite, with no barrier": [0, 0, 0, 0, 0, 0, 0], "C left in broken ligands by its first dose": [0, 0, 0, 0, 0, 0, 0], "at_400_°C_where_the_cycles_give_no_growth": {"left_on_each_nm2": {}}}, "rev-vdW-DF2, if every adsorbate crowds every other": {"50 to 650 °C": "no growth of Ni, with solid C favoured"}}, "one_simulated_cycle": {"about": "Cycle 100 of rev-vdW-DF2's simulation at 400 °C, on each nm². Only the largest amounts are given.", "doses": [{"dose": "Ni(iPr-dad)2", "gases_given_off_less_taken_up": {}, "left_after_its_purge": {"CCHNCC*": 2.8, "CHCC*": 1.5, "C2*": 0.41}}, {"dose": "CH3CH(CH3)OH", "gases_given_off_less_taken_up": {}, "left_after_its_purge": {"CCHNCC*": 2.8, "CHCC*": 1.5, "C2*": 0.41}}]}, "simulated_window_up_to_400_°C": {"rev-vdW-DF2": "none", "r²SCAN+rVV10": "none", "optB88-vdW": "none", "RPBE": "none", "agreement": "No functional has one.", "rev-vdW-DF2, if every adsorbate crowds every other": "none"}}